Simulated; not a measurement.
{"formula": "Ni(OH)Cl", "space_group": "R3m", "property": "band gap", "method": {"name": "HSE06, without phonons or spin–orbit coupling", "program": "dft", "known_error": "In our tests on 44 magnetic insulators of 3d metals, HSE06 missed the measured gap, mostly an edge of absorption, by 0.7 eV on average, and was usually too wide."}, "notes": ["Whether the gap is direct is judged in the zone of the magnetic cell, which is twice as large as the crystal's primitive cell and folds its bands.", "Excitations within a partly filled d shell can absorb light far below this gap.", "The remaining notes are on the crystal's structure and ground state.", "r²SCAN+U+rVV10 can choose the wrong magnetic order, or give one to a crystal that really has none."], "values": {"band_gap_eV": 4.48, "gap_type": "indirect", "least_direct_gap_eV": 4.81, "sizes_of_the_largest_moments_within_atomic_spheres_μB": {"Ni": 1.7, "Cl": 0.12}}, "structure": {"cell": {"a": 3.277, "c": 15.614}, "sites": [["Ni", "3a", 0, 0, 0], ["O", "3a", 0, 0, 0.2779], ["H", "3a", 0, 0, 0.2159], ["Cl", "3a", 0, 0, 0.7625]], "relaxed_in": "r²SCAN+U+rVV10 (U = 2.4 eV on Ni)", "starting_structure": "a calculated one from the Alexandria database"}, "ground_state": {"method": "r²SCAN+U+rVV10", "program": "dft", "energy_above_hull_meV_per_atom": 42, "band_gap_eV": 3.34, "magnetic_order": "antiferromagnetic"}, "notes_on_the_results": {"notes": ["The remaining notes are on the crystal's structure and ground state.", "The crystal's relaxation began in space group Cm with 4 atoms in the primitive cell, and ended within 0.03 Å of the higher symmetry of space group R3m.", "The crystal lies 42 meV per atom above another structure of this formula, one built by analogy with a form of CuOHCl, in space group P2_1/c."]}, "run_times": {"this_property": ["HSE06 single point with band energies (8 atoms, 60 k-points, bands at 9 k-points, spin-polarised): 23 s on 16 vCPUs (AMD EPYC)."]}}